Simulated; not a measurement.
{"formula": "Na4Np3PuS8", "space_group": "R-3m", "property": "refractive index and optical absorption", "method": {"name": "r²SCAN by independent particles, moved to HSE06's gap, without excitons, local fields, phonons or spin–orbit coupling", "program": "dft", "known_error": "We have no test on magnets, and in our tests on 54 other crystals with direct gaps over 1.2 eV, it missed the refractive index measured below the gap by 3% on average."}, "notes": ["Spin–orbit coupling, which is left out, splits a partly filled f shell, and may change the gap and this spectrum markedly.", "The onsets share the error of HSE06's gap. We have no test on such magnets, and in our tests on four magnetic dioxides of actinides HSE06 missed the measured gap by 0.3 eV on average.", "Coordinates of k are in the reciprocal axes of the conventional cell.", "The remaining notes are on the crystal's structure and ground state.", "A partly filled 5f shell has several states in r²SCAN, and a calculation can end in one that is up to 0.1 eV per atom above the lowest, with another gap and another ranking of the magnetic orders.", "The ground state's moments on neptunium and plutonium are the spins alone, without the orbital moments that spin–orbit coupling brings. The real moments on neptunium and plutonium, and their order, may be quite different, or they may vanish.", "r²SCAN puts the filled 5f levels of neptunium and plutonium too high and the empty ones too low, so the real gap may be much wider than r²SCAN's.", "The ground state's two gaps alone don't show whether spin–orbit coupling has inverted the bands.", "With spin–orbit coupling a gap in r²SCAN is usually too narrow, unless the bands are inverted, so it needn't be nearer the real one than the gap without.", "r²SCAN can choose the wrong magnetic order, or give one to a crystal that really has none."], "caution": "Some of these results are doubtful; see the notes after them.", "structure": {"cell": {"a": 8.199, "c": 19.799}, "sites": [["Na", "3a", 0, 0, 0], ["Na", "9e", 0.5, 0, 0], ["Np", "9d", 0.5, 0, 0.5], ["Pu", "3b", 0, 0, 0.5], ["S", "6c", 0, 0, 0.2444], ["S", "18h", 0.1667, 0.8333, 0.0895]], "relaxed_in": "r²SCAN", "starting_structure": "a calculated one from the Alexandria database"}, "values": {"refractive_index_at_long_wavelengths": 2.56, "electronic_permittivity": 6.54, "refractive_index_at_589_nm": 2.59, "refractive_index_at_589_nm_by_polarisation": {"across c": 2.77, "along c": 2.29}, "birefringence_at_long_wavelengths": 0.551, "birefringence_at_589_nm": 0.619, "abbe_number": null, "onset_of_direct_absorption_at_1_per_μm_eV": 1.41, "onset_above_band_gap_eV": 0.08, "onset_of_direct_absorption_at_10_per_μm_eV": 1.57, "direct_absorption_at_589_nm_per_μm": 20, "efficiency_of_an_ideal_solar_cell_0.5_μm_thick_by_direct_absorption_percent": 31.1}, "ground_state": {"method": "r²SCAN", "program": "dft", "energy_above_hull_meV_per_atom": 0, "magnetic_order": "ferromagnetic", "kind_of_order_is_decided_in_this_method": false}, "notes_on_the_results": {"notes": ["Every transition is moved up by 0.77 eV, which makes the least direct gap 1.34 eV, as in HSE06. That is also its band gap, to within 0.02 eV. The calculated cell is nearly 4 copies of a smaller one, whose bands it folds together, so the least direct gap here may be an indirect gap of that smaller cell.", "The transition across r²SCAN's least direct gap, at the zone-boundary point k = (0, 0, 1.5) in this cell's folded zone, is forbidden or nearly so: its Kane energy 2|p|²/m is under 0.01 eV. The first transition at that point whose mean Kane energy is 1 eV or more lies 0.70 eV higher.", "Some polarisation reaches 1 per μm at 1.38 eV, and at 1.67 eV all of them do, a spread of 0.29 eV. By axis, it is first reached at 1.40 eV across c and 1.67 eV along c.", "Up to 8 eV, the mean ε₂, smoothed by 0.1 eV, has peaks of 4.5 at 1.8 eV and 5.4 at 5.0 eV.", "Light of 589 nm lies above the direct gap, so the index there is the real part of a complex one, which we haven't tested and which can change fast with the wavelength. The mean index doesn't rise from 656 nm to 486, where it is 2.66 and 2.15, so it has no Abbe number.", "Sunlight (AM1.5G) offers 35.2 mA/cm² above the band gap of 1.33 eV, of which a film 500 nm thick on a mirror, with no reflection at its front, absorbs 32.7. With only the radiative loss of a perfect absorber with that gap, a film's efficiency would be 31.1%. That is as uncertain as the absorption near the edge.", "The shift exceeds the gap that it corrects, so the strength of the absorption near the edge is uncertain. Where that absorption is strong, the index is uncertain too, even at long wavelengths. In a magnet one shift for all transitions is crude, and those within an ion's own shell, which colour many such crystals, are missing. Its magnetic order, with its orbitals, has less symmetry than the given structure, and so adds to any difference between polarisations. Domains, or warmth, would average that part out. With Np and Pu, spin–orbit coupling could lower the edge by anything from almost nothing to about 1.2 eV, and no value from this spectrum is corrected for that. If p, d or f levels of Np and Pu form a band edge, spin–orbit coupling mixes them, which can brighten a weak or forbidden transition, though not one that parity forbids, and can shrink the spread between polarisations. r²SCAN misplaces the f levels of Np and Pu, so the transitions from or to them are unreliable.", "The order of its spins splits polarisations that the given structure makes alike, so the spread of the onsets is unsure, and the birefringence may owe something to that order."]}, "run_times": {"this_property": ["HSE06 single point with band energies, 2 runs (16 atoms, 3×3×3 k-mesh, bands at 8 k-points, spin-polarised): 20 to 34 min each on 16 vCPUs (Intel Xeon).", "PBEsol+U single point, 2 runs (16 atoms, 6 k-points, spin-polarised): 29 s to 4.5 min each on 4 vCPUs (Intel Xeon).", "PBEsol+U search for the lowest filling of the orbitals (16 atoms, 6 k-points, spin-polarised, light settings): 4.6 min on 4 vCPUs (Intel Xeon).", "r²SCAN single point with independent-particle optics, 2 runs (16 atoms, 120 k-points, spin-polarised): 26 min (1 k-point for the optics, 72 empty bands) and 28 min (119 empty bands, k·p interpolation between the k-points) on 16 vCPUs.", "Together these used 29 vCPU-hours."]}}